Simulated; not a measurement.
{"formula": "C11H9NO2Se", "space_group": "P-1", "property": "refractive index and optical absorption", "method": {"name": "r²SCAN+rVV10 by independent particles, moved to HSE06's gap, without excitons, local fields, phonons or spin–orbit coupling", "program": "dft", "known_error": "In our tests on three crystals of molecules or rare-gas atoms the refractive index was 6 to 9% too high, partly because their relaxed cells are denser than the measured ones."}, "notes": ["Local fields, which are strong in a molecule or a molecular ion, would lower the index most along its bonds, and can halve the birefringence, though they hardly changed a carbonate's.", "The onsets rest on HSE06's gap, which is too narrow in such crystals, and leave out excitons, which lower a real edge and so take back much of that error, or reverse it. In our two tests, that gap lay 0.3 and 0.4 eV above the measured edge of absorption.", "Coordinates of k are in the reciprocal axes of the conventional cell.", "The remaining notes are on the crystal's structure and ground state.", "In a crystal of molecules, the gap in r²SCAN+rVV10 was typically 35 to 45% narrower than by G₀W₀ in our tests."], "values": {"refractive_index_at_long_wavelengths": 1.81, "electronic_permittivity": 3.26, "refractive_index_at_589_nm": 1.85, "refractive_index_at_589_nm_by_polarisation": {"at 50° from c": 1.75, "at 35° from b": 1.83, "at 25° from a": 1.96}, "birefringence_at_long_wavelengths": 0.192, "birefringence_at_589_nm": 0.212, "abbe_number": 26, "onset_of_direct_absorption_at_1_per_μm_eV": 4.94, "onset_above_band_gap_eV": 0.09, "onset_of_direct_absorption_at_10_per_μm_eV": 5.39, "direct_absorption_at_589_nm_per_μm": 0, "efficiency_of_an_ideal_solar_cell_0.5_μm_thick_by_direct_absorption_percent": 0.0}, "structure": {"cell": {"a": 6.042, "b": 7.715, "c": 11.147, "alpha": 80.52, "beta": 82.81, "gamma": 75.66}, "sites": [["C", "2i", 0.0351, 0.2598, 0.0989], ["C", "2i", 0.0924, 0.7548, 0.1264], ["C", "2i", 0.1359, 0.1764, 0.8958], ["C", "2i", 0.1977, 0.184, 0.0107], ["C", "2i", 0.1925, 0.6732, 0.9262], ["C", "2i", 0.2388, 0.6174, 0.6091], ["C", "2i", 0.2587, 0.6806, 0.0399], ["C", "2i", 0.3204, 0.7729, 0.5997], ["C", "2i", 0.3818, 0.4506, 0.6467], ["C", "2i", 0.4015, 0.5449, 0.3282], ["C", "2i", 0.4571, 0.2418, 0.3719], ["H", "2i", 0.0866, 0.2649, 0.1876], ["H", "2i", 0.0666, 0.6244, 0.5876], ["H", "2i", 0.2128, 0.905, 0.5721], ["H", "2i", 0.2618, 0.1181, 0.8264], ["H", "2i", 0.3189, 0.6166, 0.8567], ["H", "2i", 0.3733, 0.1284, 0.0326], ["H", "2i", 0.3276, 0.3253, 0.6536], ["H", "2i", 0.4362, 0.631, 0.06], ["H", "2i", 0.3886, 0.1233, 0.3762], ["O", "2i", 0.0401, 0.1955, 0.6235], ["O", "2i", 0.3385, 0.9269, 0.2627], ["N", "2i", 0.3174, 0.4012, 0.3355], ["Se", "2i", 0.1876, 0.7753, 0.2808]], "relaxed_in": "r²SCAN+rVV10", "starting_structure": "a measured one from the Crystallography Open Database"}, "ground_state": {"method": "r²SCAN+rVV10", "program": "dft", "energy_above_hull_meV_per_atom": 368, "magnetic_order": "none"}, "notes_on_the_results": {"notes": ["Every transition is moved up by 0.92 eV, which makes the least direct gap 4.91 eV, as in HSE06. The band gap in HSE06 is 4.85 eV, and without phonons nothing is absorbed between the two.", "The transition across r²SCAN+rVV10's least direct gap, at a point near k = (−0.4, 0.18, 0.33), is weak: its Kane energy 2|p|²/m is 0.02 eV, as a mean over polarisations. The first transition at that point whose mean Kane energy is 1 eV or more lies 0.72 eV higher.", "Some polarisation reaches 1 per μm at 4.92 eV, and at 5.08 eV all of them do, a spread of 0.16 eV. The first polarisation lies at 37° from a and the last at 30° from b, 69° apart.", "Up to 12 eV, the mean ε₂, smoothed by 0.1 eV, has peaks of 7.1 at 6.4 eV, 2.0 at 9.4 eV and 2.1 at 10.8 eV."]}, "run_times": {"this_property": ["HSE06 single point with band energies (48 atoms, 12 k-points, bands at 8 k-points): 46 s on 16 vCPUs (Intel Xeon).", "r²SCAN+rVV10 single point with independent-particle optics (48 atoms, 40 k-points, 20-point k-mesh for the optics, 205 bands, k·p interpolation between the k-points): 41 s on 16 vCPUs (Intel Xeon).", "r²SCAN+rVV10 single point with independent-particle optics (48 atoms, 40 k-points, 1 k-point for the optics, 74 empty bands): 24 s on 16 vCPUs (Intel Xeon).", "Together these used 30 vCPU-minutes."]}}